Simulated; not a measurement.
{"material": "amorphous SiO₂/largely crystalline HfO₂ with an oxide layer of 75% Sr and 25% Lu", "family": "dipole layers between amorphous silica and largely crystalline hafnia", "design": {"dopant": "Sr", "codopant": "Lu", "share": 25}, "added_cations_1e14_per_cm2": {"Lu": 1.81, "Sr": 5.44}, "method": "Learned potentials made this structure. NEP89 quenched the two films, and PET-MAD relaxed them, and then, with every mass set to 25 u, melted the middle of the stack at 5000 K, held it at 3200 K for 4.5 ps, cooled it to 1400 K in 9 ps and then to 100 K, and relaxed it. r²SCAN at 500 eV (PAW, Γ point, dipole correction) then relaxed it for up to 12 steps, towards 0.12 eV/Å. Atoms tagged 0 stayed where the potentials put them, and those tagged 2 moved as one body. The undoped stacks' and crystalline oxides' values were calculated beforehand in the DFT code, with the same PAW files. A threshold shift is the vacuum step of a blank, which is the same stack with a layer of HfO₂, less this stack's.", "check_against_measurements": "This method missed its check: for six elements, differences between mean shifts were 0.32 V off, where 0.25 was allowed and predicting no change gives 0.44. That supports a large change's direction, and not its size. The other quantities are unchecked. No measured shift was compared for Lu. Measured with Sr alone, in other stacks: the most negative of five caps of unknown dose (Kirsch et al., Applied Physics Letters, 2008), whose shifts were 0.25 to 0.6 V in size (Sivasubramani et al., VLSI Symposium 2007).", "limits": "There is no silicon channel, gate metal or fixed charge, and the layer was put at the interface by hand. The potentials have no explicit long-range electrostatics. PET-MAD's energies favour large dipoles more than r²SCAN's do, so it probably exaggerates differences between layers. The slab's free faces can set its gap. The melt's height is fixed by an assumed volume for each oxide, which the added thickness mostly repeats.", "note": "This is one small glass. Its step scatters from glass to glass by 0.6 to 1.2 V, depending on the layer, so only the mean of many is a prediction. A state's shares are as the DFT code divides it among the atoms, and another division would give other shares.", "zero_of_the_shifts": "The blank only adds HfO₂ to HfO₂, which should shift nothing, yet its vacuum step lies 0.26 ± 0.05 V from that of the stack with no layer, for an unknown cause. So the zero of these shifts is unsure by about that much, and those from the blank were mostly more negative than the measured ones.", "threshold_shift_of_all_cells_V": {"mean": -1.041, "standard_error": 0.085, "cells": 128, "mean_from_the_stack_with_no_layer": -0.776}, "r2SCAN": {"vacuum_step_hafnia_less_silica_eV": -1.003, "slab_gap_eV": 3.716, "highest_filled_state_shares": {"O": 0.95, "Si": 0.04, "Hf": 0.0, "Sr": 0.02, "Lu": 0.0}, "lowest_empty_state_shares": {"O": 0.39, "Si": 0.0, "Hf": 0.61, "Sr": 0.0, "Lu": 0.0}, "threshold_shift_V": -0.827, "largest_force_left_eV_per_angstrom": 0.115, "dopants": {"Lu": {"effective_coordination_number": 5.17, "oxygen_bond_angstrom": 2.212, "share_of_its_oxygens_on_Si": 0.55, "share_of_its_oxygens_on_Hf": 0.55}, "Sr": {"effective_coordination_number": 5.09, "oxygen_bond_angstrom": 2.499, "share_of_its_oxygens_on_Si": 0.81, "share_of_its_oxygens_on_Hf": 0.31}}, "Si_O_Si_bridges": 39, "oxygens_on_one_Si": 18, "O_O_bonds": 0}, "structure_from_the_learned_potentials": {"cell_angstrom": [10.5, 10.5, 29.0], "elements": "O O Si O O Si O O O O Si Si O Si O O Si Si Si O Si O O O Si Si O O O O Si Si O O O O Si O O O O O Si O Si Si O Si O O O O Si O O O O O O O O Si O Si Si Si O O Si O O O O O Hf O O O O O O Hf Hf Hf Hf O Hf Hf O O O O O O O Hf O Hf O O O O O O Hf O Hf Hf O O Hf O Hf O O O O O Hf Hf Hf O O Hf O O O Hf O O O Hf Hf O O Hf O O O O Hf Hf O O O Sr O Lu O Sr Sr Sr O O O Sr O Lu O Sr O", "tags": "10011100110111100111001010010100011010000001010000110001011001111111010121122121211112211111222221211221122211222122111111112222111221221211222211111111111111111", "positions_angstrom": [[6.622, 2.699, 10.968], [4.109, 6.675, 7.528], [1.584, 4.051, 8.052], [0.757, 3.765, 12.327], [6.874, 7.324, 11.871], [1.428, 4.696, 11.179], [2.352, 7.379, 5.775], [8.678, 5.124, 7.669], [4.046, 1.461, 10.495], [5.272, 5.251, 12.309], [1.629, 8.667, 6.496], [3.847, 5.747, 13.02], [9.369, 7.976, 11.383], [2.0, 9.089, 9.576], [9.483, 3.782, 14.528], [1.655, 8.47, 8.122], [7.398, 9.168, 8.585], [0.287, 7.291, 11.563], [0.537, 7.238, 14.759], [3.697, 7.85, 17.843], [3.836, 0.393, 6.353], [2.869, 3.189, 7.584], [2.844, 5.274, 11.764], [0.127, 3.354, 7.887], [8.893, 8.352, 16.295], [7.943, 5.652, 6.305], [7.91, 9.407, 5.485], [1.751, 0.23, 9.527], [6.96, 10.434, 7.664], [0.432, 5.91, 10.771], [5.672, 6.67, 7.948], [6.789, 10.482, 6.044], [5.194, 10.15, 5.803], [3.613, 9.313, 9.837], [7.68, 9.607, 12.755], [5.534, 3.272, 6.71], [7.89, 8.591, 11.569], [0.074, 8.82, 6.008], [6.182, 8.06, 8.644], [6.534, 6.389, 6.617], [7.602, 4.289, 5.432], [2.514, 9.981, 6.101], [3.943, 3.288, 6.354], [1.334, 8.395, 10.901], [9.007, 8.393, 6.21], [4.559, 0.687, 15.03], [3.984, 0.674, 7.959], [2.973, 6.073, 6.522], [8.116, 2.613, 7.335], [3.692, 1.853, 5.6], [8.897, 3.442, 9.766], [1.859, 4.093, 9.708], [9.042, 3.619, 8.183], [3.614, 4.779, 5.7], [7.008, 1.477, 5.399], [6.346, 8.155, 18.573], [8.846, 6.849, 5.658], [3.957, 7.296, 13.479], [1.039, 6.13, 15.89], [8.65, 8.45, 7.809], [5.913, 5.393, 8.916], [3.429, 0.455, 9.469], [1.621, 8.411, 14.943], [10.108, 2.96, 13.279], [8.038, 3.378, 11.14], [6.828, 5.797, 12.509], [7.885, 4.902, 11.696], [5.251, 6.669, 16.231], [7.038, 2.917, 6.169], [7.621, 9.471, 10.17], [1.665, 5.462, 7.273], [8.922, 2.53, 12.235], [0.554, 6.122, 23.594], [9.338, 2.717, 19.961], [2.949, 4.313, 19.426], [8.195, 7.864, 21.586], [5.474, 0.868, 21.781], [5.996, 0.572, 14.309], [8.239, 2.612, 23.54], [4.106, 9.572, 19.861], [0.549, 2.623, 23.6], [5.028, 9.593, 17.921], [2.563, 7.884, 19.497], [0.334, 5.984, 17.966], [5.425, 6.24, 18.156], [0.547, 9.625, 23.601], [6.947, 4.363, 23.167], [8.04, 7.643, 19.493], [1.58, 2.676, 19.856], [4.498, 9.772, 15.944], [6.592, 0.454, 18.141], [9.449, 6.108, 19.822], [8.195, 4.361, 21.582], [8.239, 9.609, 23.546], [5.474, 4.368, 21.777], [1.697, 7.874, 23.172], [0.224, 0.87, 21.784], [2.782, 0.948, 19.523], [2.944, 7.88, 21.585], [4.099, 2.626, 19.966], [9.331, 1.154, 17.978], [8.194, 0.86, 21.588], [5.474, 7.871, 21.779], [9.494, 4.333, 17.816], [5.449, 2.528, 17.646], [0.222, 7.873, 21.785], [4.359, 2.619, 22.067], [6.945, 7.864, 23.17], [7.068, 5.15, 17.649], [9.95, 9.576, 16.424], [1.695, 0.873, 23.175], [8.244, 6.108, 23.541], [9.61, 2.618, 22.069], [6.853, 2.797, 19.266], [5.798, 2.616, 23.594], [2.99, 9.625, 23.545], [7.106, 5.82, 14.087], [0.948, 7.97, 18.143], [8.014, 4.481, 19.366], [0.154, 9.89, 18.28], [0.228, 2.701, 18.415], [1.35, 1.017, 17.891], [0.606, 6.974, 13.12], [7.963, 1.092, 19.427], [2.945, 4.371, 21.581], [2.995, 6.123, 23.536], [2.992, 2.626, 23.543], [9.612, 6.117, 22.068], [1.566, 4.149, 17.733], [6.946, 2.809, 16.326], [6.847, 6.063, 19.904], [9.608, 9.62, 22.072], [6.944, 0.863, 23.172], [4.123, 0.925, 18.076], [5.801, 6.117, 23.591], [4.362, 6.12, 22.063], [9.077, 9.6, 19.71], [0.224, 4.368, 21.783], [4.09, 6.131, 19.88], [1.627, 5.984, 19.502], [1.7, 4.371, 23.17], [4.358, 9.62, 22.07], [5.797, 9.616, 23.598], [2.945, 0.877, 21.588], [9.44, 7.432, 15.05], [8.152, 0.841, 15.464], [3.339, 5.042, 14.382], [3.289, 7.018, 15.595], [1.566, 9.74, 19.776], [6.125, 8.296, 14.341], [5.916, 0.693, 11.907], [4.694, 3.891, 10.111], [8.994, 7.366, 17.62], [0.367, 1.684, 13.911], [7.48, 9.002, 16.076], [2.308, 3.044, 15.157], [4.404, 2.068, 15.908], [7.852, 4.598, 15.698], [4.426, 4.316, 17.944], [1.517, 10.168, 13.251], [3.364, 0.791, 13.95]]}, "structure_after_r2SCAN": {"cell_angstrom": [10.5, 10.5, 29.0], "elements": "O O Si O O Si O O O O Si Si O Si O O Si Si Si O Si O O O Si Si O O O O Si Si O O O O Si O O O O O Si O Si Si O Si O O O O Si O O O O O O O O Si O Si Si Si O O Si O O O O O Hf O O O O O O Hf Hf Hf Hf O Hf Hf O O O O O O O Hf O Hf O O O O O O Hf O Hf Hf O O Hf O Hf O O O O O Hf Hf Hf O O Hf O O O Hf O O O Hf Hf O O Hf O O O O Hf Hf O O O Sr O Lu O Sr Sr Sr O O O Sr O Lu O Sr O", "tags": "10011100110111100111001010010100011010000001010000110001011001111111010121122121211112211111222221211221122211222122111111112222111221221211222211111111111111111", "positions_angstrom": [[6.609, 2.979, 10.926], [4.109, 6.675, 7.528], [1.584, 4.051, 8.052], [0.894, 3.957, 12.181], [6.862, 7.69, 11.804], [1.49, 4.928, 11.046], [2.352, 7.379, 5.775], [8.678, 5.124, 7.669], [3.977, 1.573, 10.464], [5.274, 5.608, 12.23], [1.629, 8.667, 6.496], [3.838, 6.198, 12.826], [9.356, 8.078, 11.139], [2.021, 9.15, 9.534], [9.886, 4.238, 14.453], [1.655, 8.47, 8.122], [7.398, 9.168, 8.585], [0.26, 7.401, 11.392], [0.483, 7.776, 14.381], [3.679, 8.618, 17.415], [3.836, 0.393, 6.353], [2.869, 3.189, 7.584], [2.875, 5.62, 11.568], [0.127, 3.354, 7.887], [8.93, 9.0, 15.905], [7.943, 5.652, 6.305], [7.91, 9.407, 5.485], [1.731, 0.292, 9.494], [6.96, 10.434, 7.664], [0.43, 6.044, 10.552], [5.672, 6.67, 7.948], [6.789, 10.482, 6.044], [5.194, 10.15, 5.803], [3.618, 9.406, 9.833], [7.946, 9.93, 12.619], [5.534, 3.272, 6.71], [7.998, 8.831, 11.499], [0.074, 8.82, 6.008], [6.182, 8.06, 8.644], [6.534, 6.389, 6.617], [7.602, 4.289, 5.432], [2.514, 9.981, 6.101], [3.943, 3.288, 6.354], [1.345, 8.5, 10.846], [9.007, 8.393, 6.21], [4.657, 1.329, 14.593], [3.984, 0.674, 7.959], [2.973, 6.073, 6.522], [8.116, 2.613, 7.335], [3.692, 1.853, 5.6], [8.921, 3.52, 9.773], [1.918, 4.162, 9.67], [9.042, 3.619, 8.183], [3.614, 4.779, 5.7], [7.008, 1.477, 5.399], [6.388, 8.83, 18.152], [8.846, 6.849, 5.658], [3.978, 7.776, 13.142], [1.002, 6.884, 15.651], [8.65, 8.45, 7.809], [5.913, 5.393, 8.916], [3.399, 0.535, 9.448], [1.574, 8.942, 14.287], [10.217, 3.313, 13.176], [7.999, 3.703, 11.095], [6.83, 6.141, 12.387], [7.83, 5.272, 11.467], [5.221, 7.365, 15.858], [7.038, 2.917, 6.169], [7.627, 9.654, 10.099], [1.665, 5.462, 7.273], [8.852, 3.012, 12.316], [0.662, 6.861, 23.157], [9.442, 3.449, 19.533], [3.021, 5.035, 18.998], [8.302, 8.602, 21.148], [5.582, 1.607, 21.343], [6.018, 1.07, 13.767], [8.347, 3.351, 23.103], [4.187, 10.318, 19.435], [0.657, 3.361, 23.162], [5.096, 10.29, 17.512], [2.608, 8.641, 19.085], [0.37, 6.721, 17.661], [5.49, 6.888, 17.75], [0.655, 10.364, 23.163], [7.055, 5.102, 22.73], [8.099, 8.38, 19.067], [1.666, 3.388, 19.431], [4.585, 10.45, 15.543], [6.649, 1.12, 17.832], [9.523, 6.834, 19.418], [8.302, 5.1, 21.145], [8.347, 10.347, 23.109], [5.582, 5.107, 21.34], [1.804, 8.612, 22.734], [0.332, 1.609, 21.346], [2.892, 1.697, 19.078], [3.052, 8.618, 21.147], [4.195, 3.354, 19.546], [9.436, 1.859, 17.56], [8.302, 1.599, 21.15], [5.582, 8.61, 21.342], [9.527, 5.049, 17.406], [5.614, 3.221, 17.219], [0.33, 8.612, 21.347], [4.466, 3.358, 21.629], [7.053, 8.602, 22.733], [7.009, 5.644, 17.249], [10.024, 10.186, 16.022], [1.802, 1.612, 22.737], [8.352, 6.846, 23.103], [9.718, 3.356, 21.632], [6.945, 3.482, 18.897], [5.906, 3.355, 23.157], [3.098, 10.363, 23.108], [7.233, 6.171, 13.923], [0.944, 8.7, 17.816], [8.079, 5.165, 18.974], [0.243, 10.658, 17.827], [0.314, 3.423, 17.99], [1.464, 1.789, 17.396], [0.51, 7.014, 12.929], [8.07, 1.787, 19.003], [3.053, 5.11, 21.144], [3.103, 6.862, 23.098], [3.1, 3.365, 23.106], [9.72, 6.856, 21.631], [1.614, 4.897, 17.362], [7.209, 3.276, 15.976], [6.945, 6.775, 19.446], [9.716, 10.359, 21.635], [7.051, 1.602, 22.734], [4.213, 1.671, 17.616], [5.909, 6.856, 23.154], [4.47, 6.859, 21.626], [9.169, 10.315, 19.268], [0.332, 5.107, 21.346], [4.191, 6.851, 19.44], [1.727, 6.726, 19.133], [1.807, 5.109, 22.732], [4.465, 10.359, 21.633], [5.905, 10.355, 23.161], [3.053, 1.616, 21.151], [9.402, 8.088, 14.622], [8.277, 1.362, 14.808], [3.255, 5.614, 14.208], [3.222, 7.656, 15.255], [1.646, 10.525, 19.327], [6.143, 8.79, 14.109], [6.091, 0.827, 11.462], [4.619, 4.046, 10.182], [9.002, 7.979, 17.199], [0.279, 1.914, 13.708], [7.525, 9.686, 15.734], [2.381, 3.485, 14.98], [4.678, 2.739, 15.438], [8.15, 5.056, 15.5], [4.45, 4.98, 17.51], [1.664, 10.766, 12.71], [3.329, 1.481, 13.691]]}, "run_times": ["melt and quench of 2 cells with the learned potential PET-MAD, 64 runs (161 atoms): 2,335 to 5,266 s each on 4 vCPUs (AMD EPYC, Intel Xeon).", "r²SCAN relaxation, 128 runs (161 atoms): 110 to 1,275 s each on 16 vCPUs (AMD EPYC, Intel Xeon).", "HSE06 single point, 4 runs (161 atoms): 382 to 676 s each on 16 vCPUs (AMD EPYC)."]}